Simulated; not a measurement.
{"formula": "Sr2Sn2Bi", "space_group": "Cmmm", "property": "plasma frequency and Fermi velocity", "method": {"name": "r²SCAN+rVV10", "program": "The DFT code and BoltzTraP2 26.3.1", "known_error": "In our tests on 28 metals, its plasma frequencies missed the measured ones by 13% in the median and were mostly too high, most of all in the magnets Fe and FeSn, at 1.7 and 2.6 times the measured."}, "notes": ["BoltzTraP2 interpolated the bands from 523 irreducible k-points. The sums over the Fermi surface are at 300 K, without spin–orbit coupling. The plasma frequency is Drude's, unscreened. All electrons are taken to have one mean free path λ, which isn't calculated. Correlations that make electrons heavier are left out."], "structure": {"cell": {"a": 4.526, "b": 15.905, "c": 4.6}, "sites": [["Sr", "4i", 0, 0.122, 0], ["Sn", "4j", 0, 0.3039, 0.5], ["Bi", "2c", 0.5, 0, 0.5]], "relaxed_in": "r²SCAN+rVV10", "starting_structure": "a calculated one from the Alexandria database"}, "values": {"plasma_frequency_eV": 3.56, "rms_fermi_velocity_1e5_m_per_s": 7.53, "resistivity_times_mean_free_path_1e-16_ohm_m2": 31.4, "lowest_plasma_frequency_eV": 2.58, "highest_plasma_frequency_eV": 4.18, "resistivity_times_mean_free_path_along_best_axis_1e-16_ohm_m2": 26.4, "resistivity_times_mean_free_path_along_worst_axis_1e-16_ohm_m2": 50.5}, "ground_state": {"method": "r²SCAN+rVV10", "program": "dft", "energy_above_hull_meV_per_atom": 63, "magnetic_order": "none"}, "notes_on_the_results": {"notes": ["The plasma frequency is 4.18 eV along b, 3.73 along c and 2.58 along a, with a root mean square of 3.56. On their own k-mesh, these sums have 0.28 states per eV and atom at the Fermi level.", "The resistivity times λ is 26.4 × 10⁻¹⁶ Ω m² along b, 26.5 along c and 50.5 along a, with a harmonic mean of 31.4.", "The remaining notes are on the crystal's structure and ground state.", "Another structure of this formula, one from Alexandria in space group P4/mbm, lies 5 meV per atom below the crystal."]}, "run_times": {"this_property": ["r²SCAN+rVV10 single point with band energies (5 atoms, 280 k-points, bands at 84 k-points): 23 s on 4 vCPUs (Intel Xeon).", "r²SCAN+rVV10 single point with band energies, 4 runs (5 atoms, 280 k-points): from 10 s (bands at 320 k-points) to 17 s (bands at 240 k-points) on 16 vCPUs (Intel Xeon), summing to 49 s.", "BoltzTraP2, band interpolation and Boltzmann transport, 3 runs (5 atoms, 4 bands): from 4 s (84 irreducible k-points) to 9 s (523 irreducible k-points) on 4 vCPUs (AMD EPYC), summing to 17 s.", "Together these used 16 vCPU-minutes."]}}